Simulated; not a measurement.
{"material": "Ruddlesden–Popper Sr₂TiO₄, as a (001) film clamped to the lattice of SrVO₃", "wanted": "its permittivity, soft modes and gap, as a capacitor's dielectric", "series": ["Ruddlesden–Popper Sr₂TiO₄, as a (001) film clamped to the lattice of an electrode: the electrode changes", "Ruddlesden–Popper Srₙ₊₁TiₙO₃ₙ₊₁, as a (001) film clamped to the lattice of SrVO₃: n changes"], "method": "Plane-wave PAW DFT in VASP 6.6.1 (a patched build, r10), at 0 K and without spin, in a neutral periodic cell, Sr₈Ti₄O₁₆. It has a cutoff of 600 eV, mostly the GW potentials, a correction for Pulay stress, and 8 k-points, moved a quarter of a step off Γ. The learned potential PET-MAD searched for distortions from 33 shaken starts, and PBEsol relaxed its lowest minimum. Each functional relaxed the atoms and the lattice itself, and went on downhill wherever a vibration at Γ was unstable, alone or with a strain, whose stiffness was taken from the learned potential. So only distortions with this cell's period were tried. The film is a bulk cell with no surfaces, which can stretch and shear out of its plane. Its strain is counted from the stress-free cell's lattice in the same functional, made tetragonal at its own volume, and is positive in tension. The electrode gives only its lattice, which is relaxed in that functional without spin. The misfit is between the two crystals' lattices, each averaged to its ideal phase's symmetry. Force constants are by central differences: along all 81 directions in PBEsol, and along the soft and polar ones (14 in r²SCAN+rVV10 and 14 in the LDA) in the others, with PBEsol's between the rest. Optical permittivities and Born charges are by perturbation theory, which VASP doesn't have for meta-GGAs. So each permittivity that is labelled r²SCAN+rVV10 has that functional's structure and forces, but PBEsol's optical part and Born charges on that structure. For fields of 1 MV/cm, the atoms are relaxed at fixed strain under the field's forces on their zero-field Born charges, with the symmetry that the field leaves. Gaps are on a finer mesh through Γ. A hybrid's is for the r²SCAN+rVV10 structure, as PBEsol's gap there plus the hybrid's change from it on a coarse mesh. The dielectric-dependent hybrid is PBE0 with its share of exact exchange set to 1 over PBEsol's mean optical permittivity there.", "definitions": "Permittivities are relative and at fixed strain, for one domain with classical ions at 0 K, and have no part from moving walls, hopping defects or carriers. a, b and c are the conventional axes of the ideal Ruddlesden–Popper structure, as this cell deforms them. Where it shears them, values along a, b and c are along the three perpendicular directions that lie nearest to them. A mean is a third of the trace. A numerical range is for every force constant being 0.1 eV/Å² stiffer or softer, and a permittivity is given as over a value where a direction that carries a dipole is too flat to resolve. The permittivity between two fields is the change in electric displacement over the change in field, each applied to the relaxed cell. An axis's soft mode is the lowest transverse vibration that gives at least a tenth of the ions' permittivity along it, or else the one that gives most. Where several give about a tenth, a slight change in the forces can change which that is. Even with no strain, a film's plane can split equal vibrations, and so their share. A negative frequency is an imaginary one. A polar distortion is one that allows a polarisation which the ions on their ideal sites wouldn't, and may be only a dopant's off-centring. Shifts are from the nearest ideal sites, less the anions' mean shift. Their polarisation has no part from the electrons, and includes that of the atoms that move around a dopant or vacancy, which isn't ferroelectricity. Space groups hold within 0.012 Å, and coordinations are Hoppe's effective ones. A cell's framework is the bonds of the cations on Ti's sites, up to 1.3 times each one's mean length. The cell counts as its phase while it keeps most of the ideal framework's bonds, gains few others, and keeps roughly its shape, so it may be tilted, distorted, or rebuilt around a dopant.", "known_errors": ["Against measurements, where the first method is judged by marks that were set beforehand. In these checks alone, a cell with any polar distortion counts as having a 1/ε of 0, since none of the measured crystals is ferroelectric.", "1/ε of titanates and KTaO₃ at room temperature, in r²SCAN+rVV10, PBEsol and the LDA: 5 values are off by a mean 46%, 61% and 32%, or with signs −43%, −61% and −12% (mark 20%). That misses. Scored again afterwards, with each polar cell's own permittivity: 5 values are off by a mean 36%, 42% and 32%, or with signs −33%, −41% and −12%.", "1/ε of rutile, titanates and BaZrO₃ under 50 K, in r²SCAN+rVV10, PBEsol and the LDA: 6 values are off by a mean 32%, 49% and 31%, or with signs −27%, −49% and −2.7% (mark 20%). That misses.", "1/ε between undoped oxides or their axes, in r²SCAN+rVV10, PBEsol and the LDA: 20 changes are off by 23%, 24% and 26% of their mean size (mark 50%); the sign is right in 20, 20 and 20 of 20 (mark 80%). That passes. Scored again afterwards, with each polar cell's own permittivity: 20 changes are off by 24%, 26% and 26% of their mean size; the sign is right in 20, 19 and 20 of 20.", "Whether a crystal, alloy or strained film is ferroelectric when cold, in r²SCAN+rVV10, PBEsol and the LDA: it's right in 17, 15 and 17 of 19 (mark 80%). That passes.", "Anatase's soft mode under strain, with no measurement on strained rutile, in r²SCAN+rVV10, PBEsol and the LDA: 3 changes are off by 113%, 121% and 62% of their mean size (mark 50%); the sign is right in 3, 3 and 3 of 3 (mark 100%). That misses.", "SrTiO₃'s permittivity between ±1 MV/cm at room temperature, from a fit that is probably extrapolated, and which of two directions in rutile a field lowers more, in r²SCAN+rVV10, PBEsol and the LDA: 1 value is off by 39%, 54% and 17%, or with signs 39%, 54% and 17% (mark 30%); the sign is right in 1, 1 and 1 of 1 (mark 100%). That misses.", "Undoped oxides' soft modes at room temperature, in r²SCAN+rVV10, PBEsol and the LDA: 11 values are off by a mean 17%, 27% and 15%, or with signs −14%, −27% and −9% (mark 15%). That misses.", "Lattice constants from rutile to RuO₂, IrO₂ and SnO₂, in r²SCAN+rVV10, PBEsol and the LDA: 6 changes are off by 10%, 17% and 16% of their mean size (mark 20%); the sign is right in 6, 6 and 6 of 6 (mark 100%). That passes.", "Undoped oxides' lattice constants at room temperature, in r²SCAN+rVV10, PBEsol and the LDA: 12 values are off by a mean 0.2%, 0.3% and 1.2%, or with signs −0.2%, −0.3% and −1.2% (mark 0.5%). That passes.", "Undoped oxides' optical permittivity, which for the first method is PBEsol's on its structure, in r²SCAN+rVV10, PBEsol and the LDA: 7 values are off by a mean 15%, 16% and 15%, or with signs 15%, 16% and 15% (mark 10%). That misses.", "Undoped oxides' gaps, mostly optical ones, in HSE06, the dielectric-dependent hybrid, r²SCAN+rVV10, PBEsol and the LDA: 18 values are off by a mean 8%, 6%, 29%, 42% and 40%, or with signs −2.6%, 3.0%, −29%, −42% and −40% (mark 10%); 11 changes are off by 38%, 20%, 38%, 48% and 43% of their mean size (mark 50%); the sign is right in 10, 11, 10, 9 and 10 of 11 (mark 80%). That passes.", "A ferroelectric cell's permittivity is that of one frozen domain. So a dopant or strain that makes it more polar can lower it here, and yet raise it at room temperature, by bringing the Curie point nearer. No such permittivity has a check against measurements.", "A finer k-mesh moved a soft mode's force constant by up to 0.1 eV/Å² in rutile, anatase and SrTiO₃, which is about 3% of a permittivity of 100, and 30% of one of 1,000. Equivalent axes can differ by as much. Four cases were repeated whole on finer meshes, which moved their gaps by under 1%.", "In the first 63 repeats in Quantum ESPRESSO, with other potentials, PBEsol's 1/ε differed by a median 3%. Soft crystals differed more: KTaO₃'s permittivity was about 330 here and 2,500 there, and BaO's 109 and 75.", "The learned potential slightly favours polar forms. Of the first 135 cells that were searched again from another seed, two ended lower, by 1 and 4 meV per formula unit. "], "static_permittivity_normal_to_the_film": {"r²SCAN+rVV10": 20.9, "PBEsol": 22.3, "LDA": 20.7}, "static_permittivity_along_a_b_c": {"r²SCAN+rVV10": [46.0, 46.0, 20.9], "PBEsol": [51.8, 51.8, 22.3], "LDA": [45.5, 45.5, 20.7]}, "mean_static_permittivity": {"r²SCAN+rVV10": 37.6, "PBEsol": 42.0, "LDA": 37.2}, "optical_permittivity_along_a_b_c": {"PBEsol on the r²SCAN+rVV10 structure": [5.19, 5.19, 4.79], "PBEsol": [5.18, 5.18, 4.8], "LDA": [5.2, 5.2, 4.82]}, "normal to the film": {"static_permittivity's_numerical_range": {"r²SCAN+rVV10": [20.7, 21.1], "PBEsol": [22.1, 22.5], "LDA": [20.5, 20.8]}, "permittivity_between_fields_of_±1_MV_per_cm": {"r²SCAN+rVV10": 20.8, "PBEsol": 22.2, "LDA": 20.7}, "polarisation_gained_in_each_field_uC_per_cm2": {"r²SCAN+rVV10": [1.76, 1.76], "PBEsol": [1.88, 1.88], "LDA": [1.74, 1.74]}, "energy_stored_in_each_field_J_per_cm3": {"r²SCAN+rVV10": [0.88, 0.88], "PBEsol": [0.94, 0.94], "LDA": [0.87, 0.87]}}, "soft_mode_along_a_b_c_per_cm": {"r²SCAN+rVV10": [173, 173, 220], "PBEsol": [159, 159, 210], "LDA": [169, 169, 222]}, "its_share_of_the_ions'_permittivity": {"r²SCAN+rVV10": [0.44, 0.44, 0.32], "PBEsol": [0.51, 0.51, 0.35], "LDA": [0.46, 0.46, 0.34]}, "the_cell's_lowest_and_highest_optical_vibration_per_cm": {"PBEsol": [74, 866]}, "gap_eV": {"r²SCAN+rVV10": 2.53, "PBEsol": 2.1, "LDA": 2.09, "HSE06": 3.65, "dielectric-dependent hybrid": 3.91}, "dielectric-dependent_hybrid's_share_of_exact_exchange": 0.198, "space_group": {"r²SCAN+rVV10": "I4/mmm", "PBEsol": "I4/mmm", "LDA": "I4/mmm"}, "a_b_c_A": {"r²SCAN+rVV10": [3.818, 3.818, 12.681], "PBEsol": [3.811, 3.811, 12.634], "LDA": [3.776, 3.776, 12.503]}, "angles_deg": {"r²SCAN+rVV10": [90.0, 90.0, 90.0], "PBEsol": [90.0, 90.0, 90.0], "LDA": [90.0, 90.0, 90.0]}, "volume_per_formula_unit_A3": {"r²SCAN+rVV10": 92.44, "PBEsol": 91.72, "LDA": 89.15}, "mean_polar_shift_of_Ti_along_a_b_c_A": {"r²SCAN+rVV10": [0.0, 0.0, 0.0], "PBEsol": [0.0, 0.0, 0.0], "LDA": [0.0, 0.0, 0.0]}, "mean_angle_at_the_anions_that_join_octahedra_deg": {"r²SCAN+rVV10": 180.0, "PBEsol": 180.0, "LDA": 180.0}, "as_a_film": {"normal_along_a_b_c": [0.0, 0.0, 1.0], "electrode's_a_A": {"r²SCAN+rVV10": [3.818], "PBEsol": [3.811], "LDA": [3.776]}, "strain_of_a_that_sets_the_plane_percent": {"r²SCAN+rVV10": [-1.49], "PBEsol": [-1.59], "LDA": [-1.52]}, "mean_stress_in_the_plane_GPa": {"r²SCAN+rVV10": -4.7, "PBEsol": -4.8, "LDA": -5.1}, "energy_over_the_stress-free_cell_meV_per_formula_unit": {"r²SCAN+rVV10": 39.5, "PBEsol": 43.2, "LDA": 42.0}}, "what_explains_them_in_r²SCAN+rVV10": {"by_element": {"Sr": {"mean_bond_A": 2.65, "shortest_bond_A": 2.48, "coordination": 8.8, "largest_shift_A": 0.05, "mean_PBEsol_born_charge_along_a_b_c_e": [2.4, 2.4, 2.69]}, "Ti": {"mean_bond_A": 1.935, "shortest_bond_A": 1.909, "coordination": 5.9, "largest_shift_A": 0.0, "mean_PBEsol_born_charge_along_a_b_c_e": [7.2, 7.2, 4.99]}, "O": {"largest_shift_A": 0.04, "mean_PBEsol_born_charge_along_a_b_c_e": [-3.0, -3.0, -2.59]}}, "framework's_bonds": {"ideal": 24, "lost": 0, "new": 0}, "valence_edge": {"over_the_mean_potential_at_the_oxygen_cores_eV": 121.82, "elements'_shares": {"O": 0.97}}, "conduction_edge": {"over_the_mean_potential_at_the_oxygen_cores_eV": 124.35, "elements'_shares": {"Ti": 0.95}}}, "changes": {"from": "Ruddlesden–Popper Sr₂TiO₄, as a (001) film at 0% biaxial strain", "1000 over the static permittivity normal to the film": {"r²SCAN+rVV10": -5.1, "PBEsol": -5.5, "LDA": -5.6, "methods_agree_on_the_sign": "yes"}, "1000 over the mean static permittivity": {"r²SCAN+rVV10": 7.8, "PBEsol": 8.4, "LDA": 7.3, "methods_agree_on_the_sign": "yes"}, "the permittivity between fields of ±1 MV/cm normal to the film": {"r²SCAN+rVV10": 1.9, "PBEsol": 2.4, "LDA": 2.2, "methods_agree_on_the_sign": "yes"}, "the gap, in eV": {"r²SCAN+rVV10": 0.1, "PBEsol": 0.1, "LDA": 0.1, "HSE06": 0.1, "dielectric-dependent hybrid": 0.09, "methods_agree_on_the_sign": "yes"}}, "a_further_search": "A search three times as long as the first, from another seed, ended no more than 0.5 meV per formula unit lower in PBEsol.", "r²SCAN+rVV10_structure": {"cell_A": [[3.818, 3.818, 0.0], [3.818, -3.818, 0.0], [0.0, 0.0, -12.681]], "fractional_positions": {"Sr": "0.0000 0.5000 0.1464; 0.0000 0.5000 0.8536; 0.5000 0.0000 0.1464; 0.5000 0.0000 0.8536; 0.0000 0.0000 0.6464; 0.0000 0.0000 0.3536; 0.5000 0.5000 0.6464; 0.5000 0.5000 0.3536", "Ti": "0.0000 0.5000 0.5000; 0.5000 0.0000 0.5000; 0.0000 0.0000 0.0000; 0.5000 0.5000 0.0000", "O": "0.0000 0.5000 0.6581; 0.0000 0.5000 0.3419; 0.2500 0.2500 0.5000; 0.0000 0.0000 0.1581; 0.0000 0.0000 0.8419; 0.5000 0.0000 0.6581; 0.5000 0.0000 0.3419; 0.2500 0.2500 0.0000; 0.2500 0.7500 0.5000; 0.2500 0.7500 0.0000; 0.7500 0.2500 0.5000; 0.7500 0.7500 0.5000; 0.5000 0.5000 0.1581; 0.5000 0.5000 0.8419; 0.7500 0.7500 0.0000; 0.7500 0.2500 0.0000"}}, "run_times": ["a search with the learned potential PET-MAD, 4 runs (20 to 28 atoms): 65 to 106 s each on 16 vCPUs (AMD EPYC).", "PBEsol relaxation in VASP, 6 runs (20 to 28 atoms): 132 to 688 s each on 16 vCPUs (AMD EPYC, Intel Xeon).", "PBEsol forces on displaced atoms in VASP, 2 runs (28 atoms): 1,040 to 1,319 s each on 16 vCPUs (AMD EPYC).", "r²SCAN+rVV10 relaxation in VASP, 3 runs (20 to 28 atoms): 786 to 1,562 s each on 16 vCPUs (AMD EPYC, Intel Xeon).", "PBEsol permittivity and Born charges by perturbation theory in VASP, 3 runs (28 atoms): 1,009 to 2,851 s each on 16 vCPUs (AMD EPYC).", "r²SCAN+rVV10 forces on displaced atoms in VASP, 4 runs (28 atoms): 587 to 951 s each on 16 vCPUs (AMD EPYC, Intel Xeon).", "r²SCAN+rVV10 relaxation under constant forces in VASP (28 atoms): 764 s on 16 vCPUs (Intel Xeon).", "r²SCAN+rVV10 levels on a fine mesh in VASP (28 atoms): 391 s on 16 vCPUs (AMD EPYC).", "PBEsol relaxation under constant forces in VASP (28 atoms): 136 s on 16 vCPUs (AMD EPYC).", "PBEsol levels on a fine mesh in VASP, 3 runs (28 atoms): 247 to 339 s each on 16 vCPUs (AMD EPYC, Intel Xeon).", "LDA relaxation in VASP, 3 runs (20 to 28 atoms): 342 to 1,064 s each on 16 vCPUs (AMD EPYC).", "LDA forces on displaced atoms in VASP, 2 runs (28 atoms): 329 to 344 s each on 16 vCPUs (AMD EPYC, Intel Xeon).", "LDA permittivity and Born charges by perturbation theory in VASP (28 atoms): 687 s on 16 vCPUs (AMD EPYC).", "LDA relaxation under constant forces in VASP (28 atoms): 141 s on 16 vCPUs (AMD EPYC).", "LDA levels on a fine mesh in VASP (28 atoms): 271 s on 16 vCPUs (AMD EPYC).", "HSE06 single point in VASP, 2 runs (28 atoms): 678 to 882 s each on 32 vCPUs (Intel Xeon).", "dielectric-dependent hybrid single point in VASP (28 atoms): 905 s on 32 vCPUs (AMD EPYC)."]}